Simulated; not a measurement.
{"formula": "Fe4Te3Se", "space_group": "C2", "property": "relaxed structure and formation energy", "method": {"name": "r²SCAN+rVV10", "program": "dft", "known_error": "On layered crystals in our tests, it missed measured formation enthalpies by 0.08 eV per atom and volumes by 1.9% on average. Its competing phases and elements may have used any of our builds. Put on one zero, their energies agreed within 0.13 meV per atom in nine of ten, but about one magnetic run in fifty ended in another state."}, "notes": ["A learned potential took the relaxation's first steps, and DFT finished it. No distortion of lower symmetry was looked for, except any that an order of spins or orbitals brings, so the crystal may be unstable against one.", "The values with spin–orbit coupling rest on a further run, with no atom moved and the spins started along c. All the others leave it out.", "The hull is built from a list of measured and predicted phases of these elements, in the same method. Most of those were relaxed by a learned potential and then loosely by DFT, which in a few left the potential's cell as it was.", "In our tests the cohesive energies of 22 transition metals missed by 0.4 eV per atom on average, and a compound carries its elements' errors in proportion.", "A label such as Fe1 counts that element's sites, in the structure's order.", "Its gap is called direct or indirect in the zone of the magnetic cell, which is twice as large as the crystal's primitive cell and folds its bands.", "In square sheets of Fe in tetrahedra, r²SCAN gives moments that are too large, and often a gap. Real crystals with such sheets are mostly metals, with smaller moments or, as in FeSe and LiFeAs, no magnetic order.", "r²SCAN+rVV10 can choose the wrong magnetic order, or give one to a crystal that really has none."], "structure": {"cell": {"a": 7.985, "b": 12.174, "c": 3.996, "beta": 93.63}, "sites": [["Fe", "2a", 0, 0, 0], ["Fe", "2a", 0, 0.4981, 0], ["Fe", "4c", 0.2477, 0.9988, 0.5029], ["Te", "2b", 0, 0.6351, 0.5], ["Te", "4c", 0.2494, 0.3612, 0.9953], ["Se", "2b", 0, 0.1149, 0.5]], "relaxed_in": "r²SCAN+rVV10", "before_relaxation": {"source": "a calculated one from the Materials Project", "space_group": "Amm2", "cell": {"a": 3.642, "b": 7.305, "c": 12.845}, "sites": [["Fe", "2a", 0, 0, 0], ["Fe", "2a", 0, 0, 0.4979], ["Fe", "4e", 0.5, 0.2463, 0.4988], ["Te", "2b", 0.5, 0, 0.8585], ["Te", "4d", 0, 0.249, 0.6413], ["Se", "2b", 0.5, 0, 0.3738]]}}, "values": {"formation_energy_eV_per_atom": -0.169, "energy_above_hull_meV_per_atom": 6, "cohesive_energy_eV_per_atom": 3.91, "band_gap_eV": 0.5, "gap_is_direct": false, "least_direct_gap_eV": 0.53, "density_g_per_cm3": 5.87, "volume_Å3_per_atom": 24.23, "magnetic_order": "antiferromagnetic", "kind_of_order_is_decided_in_this_method": true, "net_moment_μB_per_formula_unit": 0.0, "formation_energy_with_spin_orbit_eV_per_atom": -0.163, "band_gap_with_spin_orbit_eV": 0.49, "dimensions_of_bonding": 2, "is_polar": true, "nearest_neighbours_Å": {"Fe–Se": 2.43, "Fe–Te": 2.6}, "neighbours": {"Fe1": "2 Se at 2.44 Å, 2 Te at 2.62 Å and 4 Fe (2 at 2.73 and 2 at 2.89 Å) [FeSe₂Te₂ tetrahedron, angles 100 to 114°]", "Fe2": "4 Te at 2.60 Å and 4 Fe (2 at 2.74 and 2 at 2.93 Å) [FeTe₄ tetrahedron, angles 100 to 117°]", "Fe3": "1 Se at 2.43 Å, 3 Te (1 at 2.60 and 2 at 2.61 Å) and 4 Fe at 2.73 to 2.93 Å [FeSeTe₃ tetrahedron, angles 100 to 116°]", "Te1": "4 Fe (2 at 2.60 and 2 at 2.61 Å)", "Te2": "4 Fe (2 at 2.60, 1 at 2.61 and 1 at 2.62 Å)", "Se": "4 Fe (2 at 2.43 and 2 at 2.44 Å)"}, "lowest_mixture_of_other_formulas": [{"formula": "FeTe", "space_group": "Cmme", "share_of_atoms": 0.75, "formation_energy_eV_per_atom": -0.103, "structure_is_from": "the Materials Project"}, {"formula": "FeSe", "space_group": "P4/nmm", "share_of_atoms": 0.25, "formation_energy_eV_per_atom": -0.382, "structure_is_from": "the Materials Project"}], "energy_above_that_mixture_meV_per_atom": 3}, "notes_on_the_results": {"notes": ["The crystal's relaxation began in space group Amm2 with 8 atoms in the primitive cell, and didn't keep that symmetry.", "Through its 2 Te and 2 Se, Fe1 shares edges with 4 Fe, and corners with 4 Fe (Fe–Te/Se–Fe 100 to 110°). Through its 4 Te, Fe2 shares edges with 4 Fe, and corners with 4 Fe (Fe–Te–Fe 100°). Through its 3 Te and 1 Se, Fe3 shares edges with 4 Fe, and corners with 4 Fe (Fe–Se/Te–Fe 100 to 109°).", "The strongest bonds, judged by their lengths, form layers, and the shortest contact between those is Te–Te at 3.89 Å.", "The formation energy is relative to ferromagnetic bcc Fe, trigonal Te and trigonal Se.", "The crystal lies 6 meV per atom above another structure of this formula, one from the Materials Project in space group Imm2. That structure has a formation energy of −0.176 eV per atom and 23.8 Å³ per atom, and is listed with 8 atoms in its primitive cell. On its own mesh of k-points, that structure's gap is zero in r²SCAN+rVV10 (a full calculation may find another magnetic order, and a gap that differs by about 1 eV)."]}, "run_times": {"relaxation_and_ground_state": ["The learned potential PET-OMat, first guess at the structure, which DFT may not use (8 atoms): 6 s on 4 vCPUs (Intel Xeon).", "r²SCAN+rVV10 single point, 2 runs (8 atoms): 8 s (60 k-points, spin-polarised) and 9 s (256 k-points, light settings) on 4 vCPUs (AMD EPYC).", "r²SCAN+rVV10 single point, 37 runs (spin-polarised): from 7 s (8 atoms, 256 k-points, light settings) to 1.9 min (16 atoms, 144 k-points, light settings) on 16 vCPUs, summing to 14 min.", "r²SCAN+rVV10 relaxation, 26 runs: from 10 s (8 atoms, 250 k-points, 5 steps) to 7.1 min (16 atoms, 5×5×5 k-mesh, spin-polarised, 22 steps) on 16 vCPUs, summing to 36 min.", "r²SCAN+rVV10 single point (16 atoms, 128 k-points, spin-polarised, light settings): 24 s on 16 vCPUs (AMD EPYC).", "r²SCAN+rVV10 single point with band energies, 4 runs (16 atoms, spin-polarised): from 11 s (32 k-points, bands at 11 k-points) to 88 s (5×5×5 k-mesh, bands at 22 k-points) on 16 vCPUs, summing to 3.7 min.", "r²SCAN+rVV10+SOC single point with band energies (16 atoms, 32 k-points, bands at 11 k-points): 26 s on 16 vCPUs (AMD EPYC).", "Together these used 14 vCPU-hours."]}}